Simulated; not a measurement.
{"formula": "GaRhCl6", "space_group": "C2", "property": "refractive index and optical absorption", "method": {"name": "r²SCAN+rVV10 by independent particles, moved to HSE06's gap, without excitons, local fields, phonons or spin–orbit coupling", "program": "dft", "known_error": "In our tests on 54 crystals with direct gaps over 1.2 eV, it missed the refractive index measured below the gap by 3% on average, while Abbe numbers were about a quarter too high, and absorption near the edge was often only half the measured."}, "notes": ["Local fields would lower the index and the absorption most for light polarised perpendicular to its layers. In our tests on four layered semiconductors, that index less the one within the layers was 0.2 to 0.6 too high, so a large birefringence may be half the real one, and a small one many times too small or of the wrong sign.", "If this gap lies between the filled and the empty d levels of Rh, excitations within that shell can absorb light far below it.", "The onsets share the error of HSE06's gap. In our tests on 13 compounds of Ru, Rh or Os without moments, to which it gave under 2.3 eV, HSE06's gap was always wider than the measured one, by 0.35 eV on average.", "Coordinates of k are in the reciprocal axes of the conventional cell.", "The remaining notes are on the crystal's structure and ground state.", "In our tests on compounds of Rh, Ir, Pd, Pt or Au with oxygen or a halogen, the gap in r²SCAN+rVV10 was typically 30 to 50% narrower than HSE06's, which may itself be too wide."], "structure": {"cell": {"a": 5.997, "b": 10.375, "c": 6.054, "beta": 108.54}, "sites": [["Ga", "2a", 0, 0, 0], ["Rh", "2a", 0, 0.3333, 0], ["Cl", "4c", 0.2208, 0.1686, 0.2332], ["Cl", "4c", 0.247, 0.4897, 0.2311], ["Cl", "4c", 0.2531, 0.8419, 0.2307]], "relaxed_in": "r²SCAN+rVV10", "starting_structure": "a guess, made by putting other elements into another crystal's structure, and relaxing or resizing it with learned potentials"}, "values": {"refractive_index_at_long_wavelengths": 2.05, "electronic_permittivity": 4.2, "refractive_index_at_589_nm": 2.12, "refractive_index_at_589_nm_by_polarisation": {"perpendicular to the ab plane": 2.04, "along a": 2.16, "along b": 2.16}, "birefringence_at_long_wavelengths": 0.099, "birefringence_at_589_nm": 0.119, "abbe_number": 19, "onset_of_direct_absorption_at_1_per_μm_eV": 3.64, "onset_above_band_gap_eV": 0.17, "onset_of_direct_absorption_at_10_per_μm_eV": 3.77, "direct_absorption_at_589_nm_per_μm": 0, "efficiency_of_an_ideal_solar_cell_0.5_μm_thick_by_direct_absorption_percent": 0.8}, "ground_state": {"method": "r²SCAN+rVV10", "program": "dft", "energy_above_hull_meV_per_atom": 0, "magnetic_order": "none"}, "notes_on_the_results": {"notes": ["Every transition is moved up by 1.33 eV, which makes the least direct gap 3.55 eV, as in HSE06. The band gap in HSE06 is 3.47 eV, and without phonons nothing is absorbed between the two.", "The transition across r²SCAN+rVV10's least direct gap, at the zone-boundary point k = (0.5, 0.5, 0), is weak: its Kane energy 2|p|²/m is 0.01 eV, as a mean over polarisations. The first transition at that point whose mean Kane energy is 1 eV or more lies 1.83 eV higher.", "The polarisations' onsets lie close together: their spread, from where one reaches 1 per μm to where all do, is 0.05 eV.", "Up to 11 eV, the mean ε₂, smoothed by 0.1 eV, has 6 peaks, of which the lowest in energy and the most prominent are 2.1 at 3.9 eV, 5.6 at 5.6 eV, 4.7 at 6.7 eV and 4.6 at 10.2 eV."]}, "run_times": {"this_property": ["HSE06 single point with band energies (8 atoms, 63 k-points, bands at 7 k-points): 15 s on 16 vCPUs (AMD EPYC).", "r²SCAN+rVV10 single point with independent-particle optics (8 atoms, 96 k-points, 24-point k-mesh for the optics, 75 bands, k·p interpolation between the k-points): 55 s on 4 vCPUs (Intel Xeon).", "r²SCAN+rVV10 single point with independent-particle optics (8 atoms, 96 k-points, 1 k-point for the optics, 19 empty bands): 34 s on 4 vCPUs (Intel Xeon).", "Together these used 9.9 vCPU-minutes."]}}